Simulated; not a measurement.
{"formula": "CaCo4As12", "space_group": "Im-3", "property": "Bader charges", "method": {"name": "r²SCAN, with Bader's analysis of the density", "program": "our DFT code", "known_error": "In our tests on over 100 crystals, our DFT code's and VASP's mean charges of an element differed by 0.01 e in the median, and by about 0.3 e at most, in perchlorates, where our DFT code's match a calculation with all the electrons."}, "notes": ["A Bader charge is not an oxidation state: in a salt it's usually smaller, and in an alloy it also counts how the atoms share the space.", "Our own script averages the atoms' charges, and gives any maximum of the density on a bond between two like atoms of a non-metal or metalloid to those atoms.", "Electrons between the atoms, as in an electride, count as an atom's unless the density has a maximum there.", "The remaining notes are on the crystal's structure and ground state.", "r²SCAN puts the magnetic metals Cr, Fe and Co too low in energy beside many of their compounds, so one that has been made can seem unstable, most of all where that element is among its competing phases."], "caution": "The crystal's structure or ground state is in some doubt; see the notes after the results.", "values": {"mean_charges_e": {"Ca": 1.43, "Co": 0.13, "As": -0.16}, "mean_basin_volumes_Å3": {"Ca": 13.1, "Co": 11.5, "As": 19.0}}, "structure": {"cell": {"a": 8.306}, "sites": [["Ca", "2a", 0, 0, 0], ["Co", "8c", 0.25, 0.25, 0.25], ["As", "24g", 0, 0.1527, 0.344]], "relaxed_in": "r²SCAN", "starting_structure": "a guess, made by putting other elements into a known structure and scaling its cell"}, "ground_state": {"method": "r²SCAN", "program": "our DFT code", "energy_above_hull_meV_per_atom": 60, "magnetic_order": "ferromagnetic"}, "notes_on_the_results": {"notes": ["The remaining notes are on the crystal's structure and ground state.", "DFT often gives a metal weak moments that the real one lacks, so this one's may not be real."]}, "run_times": {"this_property": ["Our DFT code, r²SCAN single point with Bader charges (17 atoms, 7×7×7 k-mesh, spin-polarised): 53 s on 16 vCPUs (Intel Xeon)."]}}